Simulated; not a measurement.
{"formula": "C19H18OS", "space_group": "P-1", "property": "spin–orbit splittings at the band edges", "method": {"name": "r²SCAN with spin–orbit coupling", "program": "dft", "known_error": "In our tests on 11 semiconductors with no atom heavier than tellurium, r²SCAN's split-off energies were typically 5% under the measured ones (in Carrier and Wei, arXiv:cond-mat/0403409), while its gaps are usually too narrow, and its spin splittings have had only one test against measurement (Sakano et al., arXiv:1205.3005)."}, "notes": ["The bands, and so the gap, were made self-consistent with spin–orbit coupling, with no atom moved.", "The crystal has an inversion, which with time reversal keeps every level twofold, so no band's spins are split.", "Coordinates of k are in the reciprocal axes of the conventional cell.", "The remaining notes are on the crystal's structure and ground state.", "In a crystal of molecules, the gap in r²SCAN+rVV10 was typically 35 to 45% narrower than by G₀W₀ in our tests."], "values": {"r²SCAN_gap_without_the_coupling_eV": 2.47, "r²SCAN_gap_with_the_coupling_eV": 2.47, "valence_top_at": "near k = (0.08, 0.42, −0.25)", "conduction_bottom_at": "near k = (−0.17, 0.21, 0.37)", "valence_spin_splitting_meV": 0, "valence_spin_splitting_coefficient_α_eV_Å": 0, "conduction_spin_splitting_meV": 0, "conduction_spin_splitting_coefficient_α_eV_Å": 0}, "structure": {"cell": {"a": 5.493, "b": 10.176, "c": 13.783, "alpha": 109.77, "beta": 96.11, "gamma": 91.31}, "sites": [["C", "2i", 0.009, 0.1058, 0.4056], ["C", "2i", 0.0703, 0.0022, 0.6843], ["C", "2i", 0.1603, 0.3949, 0.5655], ["C", "2i", 0.1926, 0.1869, 0.3813], ["C", "2i", 0.2154, 0.1223, 0.2774], ["C", "2i", 0.2289, 0.2431, 0.7915], ["C", "2i", 0.2286, 0.7323, 0.0077], ["C", "2i", 0.2478, 0.1192, 0.7087], ["C", "2i", 0.2475, 0.5234, 0.2325], ["C", "2i", 0.2691, 0.1172, 0.1007], ["C", "2i", 0.2806, 0.7347, 0.8286], ["C", "2i", 0.3588, 0.1559, 0.2062], ["C", "2i", 0.371, 0.7714, 0.9335], ["C", "2i", 0.3934, 0.3571, 0.8107], ["C", "2i", 0.4021, 0.1529, 0.0324], ["C", "2i", 0.3959, 0.774, 0.3311], ["C", "2i", 0.4119, 0.7704, 0.7596], ["C", "2i", 0.4402, 0.1118, 0.6481], ["C", "2i", 0.4178, 0.6484, 0.2504], ["H", "2i", -0.0264, 0.4054, 0.5342], ["H", "2i", 0.0551, 0.8762, 0.5201], ["H", "2i", 0.0324, 0.7195, 0.981], ["H", "2i", 0.0806, 0.2504, 0.8386], ["H", "2i", 0.0561, 0.5491, 0.2242], ["H", "2i", 0.0921, 0.06, 0.0736], ["H", "2i", 0.1013, 0.68, 0.8007], ["H", "2i", 0.1616, 0.3224, 0.6082], ["H", "2i", 0.2394, 0.4965, 0.6182], ["H", "2i", 0.2843, 0.6336, 0.016], ["H", "2i", 0.2598, 0.8113, 0.0853], ["H", "2i", 0.2724, 0.4859, 0.2985], ["H", "2i", 0.2482, 0.7812, 0.3786], ["H", "2i", 0.2801, 0.437, 0.1633], ["H", "2i", 0.3307, 0.1199, 0.9507], ["H", "2i", 0.3322, 0.7456, 0.6796], ["H", "2i", 0.3733, 0.4536, 0.8737], ["H", "2i", 0.4624, 0.0149, 0.586], ["O", "2i", 0.0548, 0.0067, 0.2378], ["S", "2i", 0.3558, 0.3399, 0.4637]], "relaxed_in": "r²SCAN+rVV10", "starting_structure": "a measured one from the Crystallography Open Database"}, "ground_state": {"method": "r²SCAN+rVV10", "program": "dft", "energy_above_hull_meV_per_atom": 150, "magnetic_order": "none"}, "notes_on_the_results": {"notes": ["Without the coupling, neither edge is a threefold level that lies clear of the other bands, so no split-off energy is given.", "The remaining notes are on the crystal's structure and ground state.", "Its volume ends 8% smaller than in the measured structure from which it began. The calculation leaves out thermal and zero-point expansion."]}, "run_times": {"this_property": ["r²SCAN single point, 2 runs (78 atoms): 15 s (16 k-points) and 58 s (72 k-points) on 16 vCPUs (Intel Xeon).", "r²SCAN single point with band energies, 2 runs (78 atoms, 16 k-points): 51 s (bands at 75 k-points) and 85 s (bands at 87 k-points) on 16 vCPUs (Intel Xeon).", "r²SCAN+SOC single point with band energies (78 atoms, 16 k-points, with a search for the band edges over many further k-points): 87 s on 16 vCPUs (Intel Xeon).", "Together these used 79 vCPU-minutes."]}}